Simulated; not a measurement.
{"formula": "C8H6N4OS", "space_group": "P-1", "property": "relaxed structure and formation energy", "method": {"name": "r²SCAN+rVV10", "program": "dft", "known_error": "On molecular and organic crystals with hydrogen in our tests, none with a Hubbard U, it put 14 formation energies 0.1 eV per atom below their measured enthalpies, and made volumes 5% too small, on average. Its competing phases and elements may have used any of our builds. Put on one zero, their energies agreed within 0.13 meV per atom in nine of ten, but about one magnetic run in fifty ended in another state."}, "notes": ["The hull is built from a list of measured and predicted phases of these elements, in the same method. Most of those were relaxed by a learned potential and then loosely by DFT, which in a few left the potential's cell as it was.", "The formation energy leaves out zero-point energy, which matters with so much hydrogen.", "The cohesive energy is relative to free atoms, and not to free molecules.", "An organic compound can lie far above the hull and still keep, since its bonds change only over high barriers.", "The groups are judged by their atoms' distances, and leave out bonds to metals.", "A label such as C1 counts that element's sites, in the structure's order.", "The formation energy is relative to graphite, H₂ molecules, O₂ molecules, N₂ molecules and orthorhombic S₈.", "Our list of phases has no other structure of this formula, so none was compared.", "In a crystal of molecules, the gap in r²SCAN+rVV10 was typically 35 to 45% narrower than by G₀W₀ in our tests."], "values": {"formation_energy_eV_per_atom": 0.061, "energy_above_hull_meV_per_atom": 350, "cohesive_energy_eV_per_atom": 4.98, "band_gap_eV": 2.57, "gap_is_direct": false, "least_direct_gap_eV": 2.69, "density_g_per_cm3": 1.62, "volume_Å3_per_atom": 10.55, "magnetic_order": "none", "covalent_groups_of_non_metals_per_formula_unit": {"C8H6N4OS": 1}, "dimensions_of_bonding": 0, "is_polar": false, "nearest_neighbours_Å": {"C–H": 1.08, "C–N": 1.32, "O–S": 1.49}, "neighbours": {"C1, C2, C3, C6, C7 and C8": "1 H at 1.08 to 1.09 Å, 1 N at 1.33 to 1.34 Å and 1 C at 1.39 Å (N–C–C 120 to 122°)", "C4 and C5": "1 N at 1.32 Å, 1 C at 1.39 Å (N–C–C 124°) and 1 S at 1.81 to 1.82 Å", "H1, H2, H3, H4, H5 and H6": "1 C at 1.08 to 1.09 Å", "O": "1 S at 1.49 Å", "N1, N2, N3 and N4": "2 C at 1.32 to 1.34 Å (116 to 117° apart)", "S": "1 O at 1.49 Å and 2 C at 1.81 and 1.82 Å"}, "lowest_mixture_of_other_formulas": [{"formula": "C", "share_of_atoms": 0.34}, {"formula": "NH4CH2O2N", "space_group": "Ibam", "share_of_atoms": 0.275, "formation_energy_eV_per_atom": -0.731, "structure_is_from": "the Materials Project"}, {"formula": "C3H6N6", "space_group": "P2_1/c", "share_of_atoms": 0.175, "formation_energy_eV_per_atom": -0.23}, {"formula": "(NH4)2S5", "space_group": "P2_1/c", "share_of_atoms": 0.15, "formation_energy_eV_per_atom": -0.3, "structure_is_from": "the Materials Project"}, {"formula": "N2", "space_group": "P4_2/mnm", "share_of_atoms": 0.06, "formation_energy_eV_per_atom": -0.047, "structure_is_from": "the Materials Project"}], "energy_above_that_mixture_meV_per_atom": 350}, "measured": ["Measured at an unlisted temperature: a = 5.869 Å, b = 7.445 Å, c = 11.101 Å, α = 76.99°, β = 85.12° and γ = 72.16° (Inorganic Chemistry, 2010; COD 4314413). The relaxed volume is 6.2% smaller. In the measured cell, the relaxed fractional coordinates put every atom but H within 0.14 Å of its measured place, and every H within 0.30 Å. A measured place of H is often rough, above all where it was found with X-rays, which hardly see H and put it too near the atom that it is bonded to.", "Measured: volume 11.24 Å³/atom (293 K, diffraction)."], "structure": {"cell": {"a": 5.837, "b": 7.216, "c": 10.643, "alpha": 79.56, "beta": 87.18, "gamma": 73.17}, "sites": [["C", "2i", 0.0556, 0.0412, 0.3377], ["C", "2i", 0.1003, 0.0749, 0.65], ["C", "2i", 0.1612, 0.266, 0.9946], ["C", "2i", 0.258, 0.6932, 0.6526], ["C", "2i", 0.3639, 0.3529, 0.8189], ["C", "2i", 0.3685, 0.2222, 0.0667], ["C", "2i", 0.4263, 0.6924, 0.1107], ["C", "2i", 0.4164, 0.807, 0.6362], ["H", "2i", -0.0048, 0.2469, 0.0381], ["H", "2i", 0.0312, 0.2315, 0.649], ["H", "2i", 0.2475, 0.9753, 0.3325], ["H", "2i", 0.2611, 0.6746, 0.1558], ["H", "2i", 0.3677, 0.1694, 0.1685], ["H", "2i", 0.3933, 0.2579, 0.3769], ["O", "2i", 0.3687, 0.6036, 0.3829], ["N", "2i", 0.0241, 0.7651, 0.6653], ["N", "2i", 0.1586, 0.3325, 0.869], ["N", "2i", 0.3358, 0.9996, 0.6377], ["N", "2i", 0.4253, 0.7573, 0.9849], ["S", "2i", 0.3713, 0.4329, 0.647]], "relaxed_in": "r²SCAN+rVV10", "before_relaxation": {"source": "a measured one from the Crystallography Open Database", "space_group": "P-1", "cell": {"a": 5.869, "b": 7.445, "c": 11.101, "alpha": 76.99, "beta": 85.12, "gamma": 72.16}, "sites": [["C", "2i", 0.0414, 0.0495, 0.3394], ["C", "2i", 0.1155, 0.0592, 0.651], ["C", "2i", 0.1708, 0.2636, 0.9902], ["C", "2i", 0.2688, 0.6876, 0.6532], ["C", "2i", 0.3705, 0.352, 0.8179], ["C", "2i", 0.3716, 0.2249, 0.0581], ["C", "2i", 0.4257, 0.6881, 0.1156], ["C", "2i", 0.4275, 0.7938, 0.6409], ["H", "2i", 0.0326, 0.2441, 0.0311], ["H", "2i", 0.0542, 0.1902, 0.6506], ["H", "2i", 0.2049, 0.9888, 0.3342], ["H", "2i", 0.2869, 0.6704, 0.1567], ["H", "2i", 0.364, 0.1808, 0.1432], ["H", "2i", 0.4098, 0.2661, 0.3685], ["O", "2i", 0.3654, 0.6074, 0.3832], ["N", "2i", 0.0336, 0.762, 0.6628], ["N", "2i", 0.1664, 0.3276, 0.8686], ["N", "2i", 0.3508, 0.9822, 0.6423], ["N", "2i", 0.4242, 0.752, 0.9932], ["S", "2i", 0.3761, 0.4331, 0.651]]}}, "notes_on_the_results": {"notes": ["DFT reaches this structure both by itself and after a learned potential has taken the relaxation's first steps. No distortion of lower symmetry was looked for, except any that an order of spins or orbitals brings, so the crystal may be unstable against one.", "Its volume ends 6% smaller than in the measured structure from which it began. The calculation leaves out thermal and zero-point expansion.", "The strongest bonds, judged by their lengths, form separate C₈H₆ON₄S groups, and the shortest contact between those is H–H at 2.25 Å. Between atoms other than H it is O–S at 2.86 Å.", "No moments survive from a start with parallel spins.", "The band gap is indirect, from the zone-boundary point k = (0, 0.5, 0.5) to the zone-boundary point k = (0.5, 0, −0.5). The least direct gap lies at the zone-boundary point k = (0.5, 0, −0.5). Here k is in the reciprocal axes of the conventional cell."]}, "run_times": {"relaxation_and_ground_state": ["The learned potential PET-MAD, first guess at the structure, which DFT may not use (40 atoms): 43 s on 4 vCPUs (AMD EPYC).", "r²SCAN+rVV10 single point, 2 runs (40 atoms, 24 k-points, spin-polarised): 10 to 11 s each on 16 vCPUs (AMD EPYC).", "r²SCAN+rVV10 relaxation, 4 runs (40 atoms): from 10 s (24 k-points, 2 steps) to 32 s (24 k-points, 14 steps) on 16 vCPUs (AMD EPYC), summing to 78 s.", "r²SCAN+rVV10 single point with band energies, 3 runs (40 atoms, 24 k-points): from 9 s (bands at 15 k-points) to 13 s (bands at 115 k-points) on 16 vCPUs (AMD EPYC), summing to 34 s.", "Together these used 38 vCPU-minutes."]}}